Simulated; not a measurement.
{"formula": "MgCdS2", "space_group": "P-4m2", "property": "second-order optical susceptibility", "method": {"name": "r²SCAN perturbation theory to third order, for the electrons at low frequency with the ions held", "program": "The DFT code, with our own scripts for the figures over directions", "known_error": "In our tests on 17 crystals with gaps over 1.5 eV in r²SCAN, a main entry was typically 15% from the one measured with infrared light and at worst 3 times it, in NaNO₂, and small entries were far rougher."}, "notes": ["The response has local fields but no excitons, and keeps r²SCAN's own gap, which is about 2.6 eV on its k-mesh, though a mesh can miss the band edges.", "d is half of χ⁽²⁾, in Voigt's notation with x, y and z along a, b and c. Symmetry, and Kleinman's at low frequency, gives the entries that aren't listed, and all change sign in the inverted crystal.", "A powder's d is Kurtz and Perry's root mean square over orientations, which ignores phase matching. The largest d is a size, without its sign.", "Miller's ratio is the powder's d over the cube of the mean linear susceptibility.", "A direction in square brackets is a lattice vector's.", "The remaining notes are on the crystal's structure and ground state.", "The gap in r²SCAN is typically 20 to 30% too narrow, by our tests."], "caution": "The crystal's structure or ground state is in some doubt; see the notes after the results.", "structure": {"cell": {"a": 4.087, "c": 5.743}, "sites": [["Mg", "1a", 0, 0, 0], ["Cd", "1c", 0.5, 0.5, 0.5], ["S", "2g", 0, 0.5, 0.2367]], "relaxed_in": "r²SCAN", "starting_structure": "a calculated one from the Alexandria database"}, "values": {"powder_d_pm_per_V": 5.36, "largest_d_with_pump_and_harmonic_polarised_alike_pm_per_V": 7.32, "light_polarised_for_that_d": "along [201]", "d_pm_per_V": {"d31": -6.34}, "refractive_indices_for_light_polarised": {"across c": 2.128, "along c": 2.119}, "miller_ratio_pm_per_V": 0.123}, "ground_state": {"method": "r²SCAN", "program": "dft", "energy_above_hull_meV_per_atom": 17, "magnetic_order": "none"}, "notes_on_the_results": {"notes": ["The remaining notes are on the crystal's structure and ground state.", "Learned potentials relaxed some other structures of this formula and put them higher, and DFT didn't calculate them, so one may still be lower."]}, "run_times": {"this_property": ["r²SCAN DFPT Raman tensors and χ⁽²⁾ with their ground state (4 atoms, 144 k-points, 700-point k-mesh for the density and further k-points of its own for the field's response): 31 s on 16 vCPUs (AMD EPYC)."]}}